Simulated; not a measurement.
{"material": "P6₃/mmc Tc(0001) on Fd-3m PrPt₂(111)", "family": "joints between two conductors", "design": {"substrate": "PrPt2", "film": "Tc", "fit": 1}, "method": "One abrupt interface between two stoichiometric slabs in vacuum, at 0 K, with the film strained to the substrate. Indices are on the axes of each space group's standard setting. Each crystal was relaxed beforehand in r²SCAN+rVV10 in VASP. The learned potential PET-MAD ranked its faces and endings, and with D3 chose the arrangement, and but for magnetic metals and some other magnets set the film's thinning and inner displacements and each slab's far face, which DFT holds as they are. r²SCAN+rVV10 in our DFT code (PAW, 480 eV, dipole correction) relaxed up to 6 Å on each side of the interface, and the same atoms of each slab alone, for up to three pairs of endings. The values are those of the pair with the highest work of separation less the cost of its two cuts, which is the potential's less what the bare slabs gain in DFT.", "check_against_measurements": {"summary": "The works were compared with published values for 30 pairs. The 6 pairs of solid elements, whose values rest on estimated surface energies, were 0.27 J/m² off (root mean square), but the 24 of a metal on a carbide, nitride or boride, mostly measured as liquid drops and then raised by 28% (the median by which the solid metals' calculated surface energies exceed their liquids' measured surface tensions), were 1.3 J/m² too high on average, and their differences hardly beat predicting none (1.15 against 1.26 J/m²). The work functions of 41 faces, nearly all of elements, were 0.31 eV off, and 0.11 eV too low on average. Works between other compounds, and the distance, are unchecked. About a fifth of the library was added after this comparison: most of its magnets, ordered alloys and semimetals, every crystal of over 24 atoms, and those with Pr, Nd or a noble gas.", "properties": {"work of separation": {"bar": "missed, with an error in a change of 1.18 J/m², against a bar of 0.45 and 1.44 for predicting no change", "least_change_taken_as_resolved": "1.45 J/m²"}, "contact potential": {"bar": "missed, with an error in a change of 0.41 eV, against a bar of 0.30 and 0.82 for predicting no change", "least_change_taken_as_resolved": "0.45 eV"}}}, "warnings": ["The 4f electrons of Pr are held in the core, as for a trivalent atom, by pslibrary's PAW files with an added f projector that was set by agreement with VASP.", "Nothing tests how far the two crystals would react in time, or whether this interface could be grown. Other faces, endings or oxygen contents can give very different values."], "substrate": {"formula": "PrPt2", "space_group": "Fd-3m", "lattice_lengths_A": [7.769, 7.769, 7.769], "face": "(111)", "cells_in_the_ending": 1, "outer_planes_before_relaxing": "Pt, Pr at 0.6 Å, Pt₃ at 2.2 Å", "on_the_relaxed_bare_face": "each element's outermost atom lies at a depth of 0.0 Å for Pt and 0.4 Å for Pr", "bare_work_function_eV": 3.98}, "film": {"formula": "Tc", "space_group": "P6_3/mmc", "lattice_lengths_A": [2.733, 2.733, 4.377], "face": "(0001)", "cells_in_the_ending": 1, "outer_planes_before_relaxing": "Tc, Tc at 2.2 Å", "note": "The lattice lengths are the unstrained crystal's, and the bare levels the strained film's.", "bare_work_function_eV": 4.75}, "fit": "4 cells of Tc(0001) on 1 of PrPt₂(111), with [2-1-10] along [10-1], in 26.1 Å² and 42 atoms; the film is strained by +0.5% and +0.5% in the plane and −0.1% along its normal", "values": {"work_of_separation_J_per_m2": 3.32, "shortest_distance_across_A": 2.69, "contact_potential_eV": 0.76}, "standard_errors": {"work_of_separation_J_per_m2": 0.02, "contact_potential_eV": 0.19, "shortest_distance_across_A": 0.05}, "definitions": {"work_of_separation_J_per_m2": "The energy to part the interface into two relaxed slabs, with the film still strained.", "shortest_distance_across_A": "The shortest distance between an atom of the substrate and one of the film.", "contact_potential_eV": "The film's work function less the substrate's, on the bare faces that join.", "standard_errors": "Rough allowances for tied endings, a field in a slab, charge in r²SCAN's bands or a semimetal's gap on the k-mesh. They aren't statistical, and leave out the method's own error."}, "search": ["the learned potential PET-MAD, with D3's dispersion, relaxed 48 placings of 3 pairs of endings, and has a work of separation of 3.72 J/m² for this one", "PrPt₂ ends, before relaxing and in one cell of its face, in Pt, Pr at 0.6 Å, Pt₃ at 2.2 Å", "Tc ends, before relaxing and in one cell of its face, in Tc, Tc at 2.2 Å", "the potential has no spin, and was given La in place of Pr"], "other_endings": ["in the same DFT with PrPt₂ ending in Pr, Pt at 0.6 Å, Pr at 1.1 Å, Pt₃ at 2.8 Å, which ranks 0.09 J/m² behind: contact potential +1.14 eV and work of separation 3.36 J/m², with a bare work function of 3.60 eV for PrPt₂ and Tc–Pr nearest across (its joined cell's furthest atom, of Pr, moved 0.32 Å)", "another pair of endings ties with the first, in this ranking or in the potential's alone, so its values could have come first"], "bonding": "shortest distance across 2.69 Å (Tc–Pt, the film's atom first); contacts within 1.17 times their covalent radii and 0.7 Å of both atoms' shortest: Tc–Pt 11.5 per nm² at 2.69–2.70 Å, Tc–Pr 3.8 per nm² at 2.75 Å", "structure": {"cell_A": [[5.493, 0.0, 0.0], [-2.747, 4.757, 0.0], [0.0, 0.0, 40.32]], "symbols": "Pr Pt Pt Pt Pr Pt Pr Pt Pt Pt Pr Pt Pr Pt Pt Pt Pr Pt Tc Tc Tc Tc Tc Tc Tc Tc Tc Tc Tc Tc Tc Tc Tc Tc Tc Tc Tc Tc Tc Tc Tc Tc", "substrate_atoms": 18, "positions_from_the_learned_potential_A": [[-0.0, 0.01, 7.31], [1.39, 2.38, 8.83], [4.12, 2.37, 8.82], [2.75, 0.01, 8.82], [0.0, 0.0, 10.59], [-0.0, 3.17, 11.1], [2.74, 1.59, 11.66], [-1.37, 3.96, 13.35], [1.37, 3.96, 13.35], [0.0, 1.59, 13.35], [2.75, 1.58, 15.06], [-2.74, 4.75, 15.58], [0.0, 3.17, 16.26], [4.13, 0.8, 17.83], [1.39, 0.78, 17.83], [2.75, 3.17, 17.83], [0.01, 3.17, 19.72], [2.76, 1.59, 20.04], [0.02, 1.58, 33.01], [4.14, 0.79, 30.93], [0.01, 1.58, 28.73], [4.12, 0.79, 26.58], [0.02, 1.54, 24.39], [4.17, 0.77, 22.17], [2.76, 1.58, 33.01], [1.39, 0.79, 30.93], [2.76, 1.58, 28.73], [1.4, 0.79, 26.58], [2.76, 1.58, 24.28], [1.36, 0.77, 22.17], [-1.36, 3.96, 33.01], [2.77, 3.17, 30.93], [-1.36, 3.95, 28.73], [2.76, 3.15, 26.59], [-1.39, 3.98, 24.4], [2.77, 3.21, 22.17], [1.39, 3.96, 33.01], [0.02, 3.17, 30.93], [1.39, 3.95, 28.73], [0.01, 3.16, 26.57], [1.43, 3.98, 24.4], [0.02, 3.17, 22.43]], "relaxed_positions_A": [[-0.0, 0.01, 7.31], [1.39, 2.38, 8.83], [4.12, 2.37, 8.82], [2.75, 0.01, 8.82], [0.0, 0.0, 10.59], [0.0, 3.17, 11.1], [2.74, 1.59, 11.66], [-1.37, 3.96, 13.35], [1.37, 3.96, 13.35], [0.0, 1.59, 13.35], [2.75, 1.59, 15.04], [-2.75, 4.76, 15.57], [-0.0, 3.17, 16.19], [4.12, 0.79, 17.79], [1.37, 0.79, 17.78], [2.75, 3.17, 17.78], [-0.0, 3.17, 19.58], [2.75, 1.58, 19.99], [0.02, 1.59, 32.93], [4.14, 0.8, 30.85], [0.01, 1.58, 28.64], [4.13, 0.79, 26.54], [-0.0, 1.57, 24.26], [4.16, 0.77, 22.13], [2.76, 1.59, 32.93], [1.39, 0.8, 30.85], [2.76, 1.58, 28.64], [1.4, 0.78, 26.54], [2.74, 1.59, 24.18], [1.34, 0.78, 22.15], [-1.36, 3.96, 32.93], [2.76, 3.17, 30.85], [-1.36, 3.96, 28.64], [2.77, 3.16, 26.54], [-1.39, 3.98, 24.26], [2.75, 3.21, 22.15], [1.39, 3.96, 32.93], [0.02, 3.17, 30.85], [1.39, 3.96, 28.64], [0.02, 3.16, 26.53], [1.39, 3.98, 24.26], [-0.0, 3.17, 22.32]], "largest_force_eV_per_A": 0.012}, "run_times": ["structure search with the learned potential PET-MAD and D3 (42 atoms): 99 s on 16 vCPUs (AMD EPYC).", "r²SCAN+rVV10 relaxation of a slab in our DFT code, 4 runs (18 to 42 atoms): 67 to 311 s each on 16 vCPUs (Intel Xeon).", "r²SCAN+rVV10 single point of a slab in our DFT code, 4 runs (18 to 42 atoms): 32 to 171 s each on 16 vCPUs (Intel Xeon).", "r²SCAN+rVV10 relaxation of a slab in our DFT code (18 atoms): 59 s on 16 vCPUs (AMD EPYC).", "r²SCAN+rVV10 single point of a slab in our DFT code (18 atoms): 124 s on 16 vCPUs (Intel Xeon)."]}